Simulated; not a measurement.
{"formula": "MnGa2I2Cl6", "space_group": "C2/m", "property": "Bader charges", "method": {"name": "r²SCAN+U+rVV10 (U = 1.7 eV on Mn), with Bader's analysis of the density", "program": "our DFT code", "known_error": "In our tests on over 100 crystals, our DFT code's and VASP's mean charges of an element differed by 0.01 e in the median, and by about 0.3 e at most, in perchlorates, where our DFT code's match a calculation with all the electrons."}, "notes": ["A Bader charge is not an oxidation state: in a salt it's usually smaller, and in an alloy it also counts how the atoms share the space.", "Our own script averages the atoms' charges, and gives any maximum of the density on a bond between two like atoms of a non-metal or metalloid to those atoms.", "The values leave out spin–orbit coupling.", "The remaining notes are on the crystal's structure and ground state.", "In our tests on five chlorides and bromides, the gap in r²SCAN with a U was up to 1.5 eV too narrow.", "With spin–orbit coupling a gap in r²SCAN+U+rVV10 is usually too narrow, so it needn't be nearer the real one than the gap without.", "r²SCAN+U+rVV10 can choose the wrong magnetic order, or give one to a crystal that really has none."], "caution": "The crystal's structure or ground state is in some doubt; see the notes after the results.", "structure": {"cell": {"a": 12.499, "b": 8.796, "c": 5.969, "beta": 93.29}, "sites": [["Mn", "2a", 0, 0, 0], ["Ga", "4i", 0.19, 0, 0.6276], ["I", "4i", 0.3819, 0, 0.7497], ["Cl", "4i", 0.1735, 0, 0.256], ["Cl", "8j", 0.0938, 0.191, 0.7574]], "relaxed_in": "r²SCAN+U+rVV10 (U = 1.7 eV on Mn)", "starting_structure": "a calculated one from the Open Quantum Materials Database"}, "values": {"mean_charges_e": {"Mn": 1.46, "Ga": 1.46, "I": -0.33, "Cl": -0.62}, "mean_basin_volumes_Å3": {"Mn": 11.6, "Ga": 12.3, "I": 50.5, "Cl": 31.5}}, "ground_state": {"method": "r²SCAN+U+rVV10", "program": "our DFT code", "energy_above_hull_meV_per_atom": 5, "magnetic_order": "ferromagnetic", "kind_of_order_is_decided_in_this_method": false}, "notes_on_the_results": {"notes": ["The remaining notes are on the crystal's structure and ground state.", "The magnetic order is undecided, since the lowest states are too close to rank with confidence.", "The gap depends on the order: in r²SCAN+U+rVV10 and on the same k-points, another state, with opposed spins and no net moment, has a gap that is 0.09 eV wider."]}, "run_times": {"this_property": ["Our DFT code, r²SCAN+U+rVV10 single point with Bader charges (11 atoms, 144 k-points, spin-polarised): 44 s on 16 vCPUs (Intel Xeon)."]}}